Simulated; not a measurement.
{"formula": "K2Co3F8", "space_group": "C2/m", "property": "Bader charges", "method": {"name": "r²SCAN+U (U = 2.3 eV on Co), with Bader's analysis of the density", "program": "our DFT code", "known_error": "In our tests on over 100 crystals, our DFT code's and VASP's mean charges of an element differed by 0.01 e in the median, and by about 0.3 e at most, in perchlorates, where our DFT code's match a calculation with all the electrons."}, "notes": ["A Bader charge is not an oxidation state: in a salt it's usually smaller, and in an alloy it also counts how the atoms share the space.", "Our own script averages the atoms' charges, and gives any maximum of the density on a bond between two like atoms of a non-metal or metalloid to those atoms.", "The remaining notes are on the crystal's structure and ground state.", "In our tests on five chlorides and bromides, the gap in r²SCAN with a U was up to 1.5 eV too narrow. We have tested no fluoride, whose gap may be several eV too narrow.", "r²SCAN+U can choose the wrong magnetic order, or give one to a crystal that really has none."], "caution": "The crystal's structure or ground state is in some doubt; see the notes after the results.", "structure": {"cell": {"a": 12.31, "b": 6.361, "c": 5.391, "beta": 108.96}, "sites": [["K", "4i", 0.2759, 0, 0.8299], ["Co", "2a", 0, 0, 0], ["Co", "4h", 0, 0.2561, 0.5], ["F", "4i", 0.0906, 0, 0.4065], ["F", "4i", 0.3988, 0, 0.5288], ["F", "8j", 0.0924, 0.2197, 0.8849]], "relaxed_in": "r²SCAN+U (U = 2.3 eV on Co)", "starting_structure": "a calculated one from the Alexandria database"}, "values": {"mean_charges_e": {"K": 0.91, "Co": 1.53, "F": -0.8}, "mean_basin_volumes_Å3": {"K": 19.8, "Co": 9.6, "F": 15.3}}, "ground_state": {"method": "r²SCAN+U", "program": "our DFT code", "energy_above_hull_meV_per_atom": 54, "magnetic_order": "ferromagnetic", "kind_of_order_is_decided_in_this_method": false}, "notes_on_the_results": {"notes": ["The basins leave out 4% of the cell, where the density is under 0.001 electrons per bohr³.", "The remaining notes are on the crystal's structure and ground state.", "The magnetic order is undecided, since the lowest states are too close to rank with confidence."]}, "run_times": {"this_property": ["Our DFT code, r²SCAN+U single point with Bader charges (13 atoms, 192 k-points, spin-polarised): 17 s on 16 vCPUs (AMD EPYC)."]}}